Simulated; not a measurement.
{"formula": "ZnCr2SnO6", "space_group": "R3", "property": "magnetocrystalline anisotropy and orbital moments", "method": {"name": "r²SCAN with spin–orbit coupling, in the projected form, by second variation, without the spins' canting", "program": "dft", "known_error": "On insulators with first-row d³ or high-spin d⁵ ions in our tests, it missed the measured anisotropy by up to 0.35 meV per magnetic atom. On eight of those in the DFT code, second variation missed by up to 0.13 meV, which was half of that crystal's measured value, and gave the wrong sign for one with a tiny anisotropy. r²SCAN has no unique form for spins that can tilt. On 60 random magnets with small cells, in the DFT code but with older PAW data and coarser k-meshes, the spin–orbit part in its multicollinear form, which we trust less, differed from the projected form's by a median of 21%, and had the other sign for 6."}, "notes": ["The anisotropy is for 0 K, and includes the dipolar energy. We haven't tested the orbital moments against measurements.", "An element's sites are numbered as they come in the structure.", "The remaining notes are on the crystal's structure and ground state.", "In our tests on oxides, the gap in r²SCAN with a U missed measured ones by 0.5 eV on average, and was about as often too wide as too narrow.", "r²SCAN+U can choose the wrong magnetic order, or give one to a crystal that really has none."], "caution": "Some of these results are doubtful; see the notes after them.", "structure": {"cell": {"a": 5.142, "c": 13.744}, "sites": [["Zn", "3a", 0, 0, 0], ["Cr", "3a", 0, 0, 0.2149], ["Cr", "3a", 0, 0, 0.7165], ["Sn", "3a", 0, 0, 0.5111], ["O", "9b", 0.0388, 0.6853, 0.7877], ["O", "9b", 0.047, 0.3574, 0.2858]], "relaxed_in": "r²SCAN+U (U = 1 eV on Cr)", "starting_structure": "a calculated one from the Alexandria database"}, "values": {"anisotropy_constant_MJ_per_m3": 0.022, "anisotropy_energy_meV_per_magnetic_atom": 0.0071, "easy_axis": "c", "direction_is_clear_of_the_known_error": false, "spin_magnetisation_T": 0.67, "orbital_moments_μB": {"spins along c": {"Cr1": -0.024, "Cr2": -0.024}, "spins along a": {"Cr1": -0.023, "Cr2": -0.023}}}, "ground_state": {"method": "r²SCAN+U", "program": "dft", "energy_above_hull_meV_per_atom": 104, "magnetic_order": "ferromagnetic"}, "notes_on_the_results": {"notes": ["Spin–orbit coupling is added to the collinear state by second variation. In r²SCAN the spin moments within atomic spheres are Cr1 2.44, Cr2 2.45 μB. This calculation leaves out the U, so its moments and gap differ from the ground state's. Without spin–orbit coupling, and on a rough k-mesh, the gap is about 2.4 eV.", "The easy axis comes out as c. Spins at right angles to it, along a, cost 0.0071 meV per magnetic atom more, so K = 0.0216 MJ/m³. K is less than semilocal functionals usually miss by in an insulator, so which direction is easier isn't settled.", "In meV per magnetic atom, the energy along a less that along c is made of +0.0057 from spin–orbit coupling in second variation and +0.0014 from the dipolar fields between the atoms (without a sample's shape). Half the change in each element's spin–orbit energy is Zn −0.0001, Cr +0.0059, Sn −0.0008, O +0.0007. That splits what two elements cause together equally between them, and would add up to the first part if second order were exact.", "Orbital moments are means over a site's atoms, projected on orthogonalised (Löwdin) atomic orbitals, in second variation, and positive where parallel to the atom's spin.", "The anisotropy field 2|K|/M would be 0.081 T and the hardness 0.25, but no field, magnetic hardness or energy product is given as a value, since K's sign isn't settled.", "The dipolar part is summed over the spin density of the run without spin–orbit coupling. It leaves out each atom's field on itself, taking an atom to be all the points that lie nearest to it. With touching spheres as the atoms, it would be +0.0025 meV per magnetic atom, in place of +0.0014.", "In its projected form, r²SCAN sees the spin density only along the direction that is being tested, so a tilt of the spins away from that direction has no exchange field. Symmetry lets the spins cant when they lie along some of these directions. The projected form leaves out the energy of that canting, which can exceed the whole anisotropy, and reverse its sign. Second variation in the multicollinear form, which includes canting but can also give an ion a false anisotropy, above all one of spin ½, would make the whole energy along a less that along c −0.0119 meV per magnetic atom, in place of +0.0071, and a the easiest direction.", "The finest k-mesh has 784 points, with a smearing of 0.05 eV. The directions are compared by their free energies at that smearing. The PAW data and the cutoff, of 594 eV, are the defaults of the DFT code."]}, "run_times": {"this_property": ["r²SCAN single point (10 atoms, 98 k-points, spin-polarised): 16 s on 4 vCPUs (Intel Xeon).", "NumPy and SciPy, dipolar sum over the spin density: 6 s on 4 vCPUs (Intel Xeon).", "r²SCAN single point with force-theorem magnetic anisotropy, continued from the converged state, 3 runs (10 atoms, 98 k-points, spin-polarised): from 32 s to 2.5 min (784-point k-mesh for the non-self-consistent bands) on 4 vCPUs (Intel Xeon), summing to 4.9 min.", "Together these used 21 vCPU-minutes."]}}